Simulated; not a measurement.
{"subject": "A step of wet etching: the Al–O bond of Al(OH)₂(H₂O)–OAl(OH)₂(H₂O), attacked in water by acetic acid, with 3 further water molecules", "context": "The cluster is a free molecule that stands for one site of Al₂O₃, with no lattice to hold it. A metal starts with at most four neighbours here, fewer than it has in many solids, and so may react far more easily than its film. Its levels include its uptake of water, which is taken to be fast, so they aren't like for like with a nonmetal's. It can take up only the case's own few waters, which it shares with any second metal, so it may still have too few. The etchant is met in etchants and developers with acetic acid. Clusters and etchants are crossed systematically, so this needn't be a workable etch, and one step's rate isn't a film's etch rate.", "cluster_smiles": "[OH][Al]([OH])(<-[OH2])[O:2][Al:1]([OH])([OH])<-[OH2]", "etchant_smiles": "[OH:3]C(C)=O", "numbered_atoms": "1 is the centre, 2 leaves it, and 3 or an atom like it attacks. Protons on N, O, S and halogens are free to move, so the names are of the starting forms.", "total_charge": 0, "method": {"search": "A learned potential (OrbMol-v2), with a correction for the solvent that we fitted to DFT, searched at random for the complexes, intermediates and saddles, with protons passing directly or by way of the other molecules. It kept only paths on which the named etchant breaks the named bond, though a water may bind the centre too, and which leave the cluster's other bonds whole. So an attack by another of the molecules, on another bond or on a capping group may be faster. It also left out structures with a further bridge to a metal, which can be much lower. Most of that search ran on a quicker network that we taught to copy the potential, which then refined the lowest. A second search tried more of the waters on each metal, and other ways of sharing them and their protons, at the minima and saddles of the likelier paths, and a third did so again at those that then seemed to decide the barrier. DFT converged those that seemed clearly lower, and ωB97M-V chose among them. B3LYP-D4 binds each of a metal's ligands about 10 kJ/mol more weakly than ωB97M-V. That, and its liking for H₃O⁺, were then allowed for in choosing those forms, the paths and the side wells. All structures are closed shells, so no path by way of radicals, or of the solid's own electrons and holes, was searched.", "structures_and_vibrations": "B3LYP-D4 in PySCF, in a C-PCM continuum of water with SMD's radii (but at least 2 Å for metals), then converged the lowest candidates, followed each saddle downhill to both its ends by relaxations in short steps, and gave the vibrations, by differences of its forces. Its basis is def2-SVP on H to F, and def2-TZVP on heavier atoms without the main groups' f functions, with diffuse functions on N, chalcogens and halogens. Every structure, vibration and energy here is from DFT or beyond. ", "energies": "Final energies are single points by PySCF, in the def2-TZVPD basis with density fitting, in SMD's continuum of water at 25 °C, with SMD18's radii for Br and I and at least 2 Å for each metal. Elements past Kr have def2's scalar-relativistic core potentials, and there is no other relativity, no spin–orbit coupling and no counterpoise correction. The second continuum is C-PCM, with 1.2 times the van der Waals radii (1.32 Å for H, and at least 2.4 Å for metals) and no surface tensions. The values in a vacuum are on the same structures. There most ions with two or more negative charges don't bind their last electrons, which only the basis holds in. CCSD(T) is a composite estimate of its basis limit in a vacuum, with ωB97M-V's solvation energy added: Hartree–Fock in quadruple zeta, MP2's correlation extrapolated from triple and quadruple zeta (both by PySCF), and Psi4's DLPNO-CCSD(T) less its local MP2 in triple zeta, with its normal cut-offs, but for a tight one on pairs and looser ones on triples. The bases are jun-cc-pV(n+d)Z for H, B to F and Al to Cl, cc-pwCVnZ for the d block, and aug-cc-pwCVnZ less its highest diffuse shell for the heavier p block, with core potentials from Cu on. The d block's outer cores and the heavier p block's d shells are correlated, and other cores are frozen. On 14 small reactions of ours, the local approximation was 0.014 eV (0.6% of their mean size) from canonical CCSD(T) on average, and at most 0.04 eV (3%), and bound every complex a little too weakly.", "charges_and_bond_orders": "Charges, Wiberg's bond orders (both in intrinsic atomic orbitals) and frontier levels are ωB97M-V's in SMD. Atoms are numbered by their lines in that point's own structure, and angles are in degrees.", "free_energies": "A free energy adds to each method's energy the zero-point and thermal terms of a rigid rotor and harmonic oscillator, with Grimme's free-rotor entropy for soft modes, at 1 mol/L. Each state is the lowest arrangement that was found for it, with no symmetry number or entropy of conformers, so values are for one bond. Changes of conformer and of hydrogen bonds, the moves of protons away from an intermediate's centre or within the reactants' and products' complexes, and a metal's uptake of water are all taken to be fast.", "barriers_and_rates": "The barrier is the largest rise in free energy along the path, from the separate reactants, their complex, or any intermediate that is reached before that rise's top. B3LYP-D4, with estimated thermal terms, judges which minima off the path are so reached. But where such a minimum seemed deep enough to raise the barrier, and its way in lay within about 30 kJ/mol of that top, ωB97M-V at 25 °C settles it for all methods. Every method's barrier is along the path that is lowest by ωB97M-V, which needn't be its own lowest. Rates are Eyring's, with no tunnelling or recrossing. The continuum is that of pure water at 25 °C at every temperature, which is a rough stand-in for a hot or concentrated bath, and its own entropy is counted in the energy. Bringing molecules together costs a gas's entropy here, so a barrier from the separate reactants probably grows too fast with temperature, by roughly 15 kJ/mol in 100 K, and these rates give no reliable activation energy."}, "known_errors": "These calculations missed their check against measurements, in every method. On 31 measured rates of molecules in water, ωB97M-V's barriers are 13 kJ/mol (17%) off on average, which is over a hundredfold in rate. It orders 49 of 53 clearly different pairs of molecules' rates rightly, but its differences are about as far off as the measured ones are large. Against 19 etch rates of Si, Ge and their compounds, each taken as one site's barrier, it's 27 kJ/mol (30%) off, and orders only 16 of 21 clear pairs rightly, so it doesn't predict selectivities. Its 22 activation energies are 30 kJ/mol (51%) too low on average. No molecule tested an oxidation, fluoride's attack on Si, or any bond of Si or Ge but Si–O, and nothing tested HfO₂, ZrO₂, a low-k film or any III–V compound but AlN. For metals, ωB97M-V's barriers are 15 kJ/mol (29%) too low on average for eight exchanges on dissolved Al and Ga. Against nine etch rates of metals' oxides they are 44 (54%) too low, and order only 8 of 14 clear pairs rightly. In our own tests, three new searches in place of the one, with an earlier and less thorough way of following them up, moved 102 barriers by 4 kJ/mol (6%) on average, 13 of them by over 10, and by at most 26. Converging and vibrating the structures again in a triple-zeta basis on every atom moved 21 smaller cases' barriers by 1.2 kJ/mol (1.4%) on average, and by at most 4. The forces leave out the grid's response. Adding it, on a finer grid, moved 34 structures' free energies by 0.3 kJ/mol on average (0.4% of a typical barrier), and by at most 3.", "separate_reactants": {"about": "The zero of every level is the cluster alone at 1 mol/L, and the etchant together with its waters at 1 mol/L, each in the continuum. The cluster's form has OH(Al) and OH(Al)(Al) in place of the named form's O(Al)(Al) and OH₂(Al), since none was found that is clearly lower by ωB97M-V. Its metal has taken up no more water there, so the other levels include any that it then binds.", "cluster": {"centre": "Al6", "centre's_charge": 1.58, "centre's_neighbours": [{"atoms": "Al6–O5", "group": "OH(Al), which leaves", "length_ang": 1.843, "bond_order": 0.41, "charge": -0.9, "hydrogen_bonds_accepted": 0}, {"atoms": "Al6–O7", "group": "OH", "length_ang": 1.738, "bond_order": 0.66, "charge": -0.99, "hydrogen_bonds_accepted": 0, "angle_from_the_leaving_atom": 109}, {"atoms": "Al6–O8", "group": "OH", "length_ang": 1.74, "bond_order": 0.66, "charge": -0.99, "hydrogen_bonds_accepted": 0, "angle_from_the_leaving_atom": 112}, {"atoms": "Al6–O9", "group": "OH", "length_ang": 1.78, "bond_order": 0.53, "charge": -0.9, "hydrogen_bonds_accepted": 1, "angle_from_the_leaving_atom": 97}], "highest_filled_eV": -10.886, "lowest_empty_eV": 0.419}, "etchant_with_its_waters": {"molecules": "C₂H₄O₂ + 3 H₂O", "highest_filled_eV": -10.681}}, "mechanism": "binding first: the metal takes a new group, beside its waters or in place of one, and the bond breaks afterwards", "lowest_path_found": [{"point": "the reactants' complex", "molecules": "Al₂H₁₃O₉⁺ + C₂H₃O₂⁻ + H₂O", "free_energy_at_25_C_kJ_per_mol": {"ωB97M-V": -25.4, "PBE0-D3(BJ)": -21.3, "r²SCAN-D4": -34.7, "LC-ωPBE-D3(BJ)": -22.5, "ωB97M-V in C-PCM": -35.9}, "energy_without_thermal_terms_by_ωB97M-V_kJ_per_mol": -112.1, "centre": "Al6", "centre's_charge": 1.56, "centre's_neighbours": [{"atoms": "Al6–O5", "group": "OH(Al), which leaves", "length_ang": 1.8, "bond_order": 0.46, "charge": -0.91, "hydrogen_bonds_accepted": 0}, {"atoms": "Al6–O7", "group": "OH", "length_ang": 1.768, "bond_order": 0.56, "charge": -0.93, "hydrogen_bonds_accepted": 1, "angle_from_the_leaving_atom": 100}, {"atoms": "Al6–O8", "group": "OH", "length_ang": 1.771, "bond_order": 0.57, "charge": -0.94, "hydrogen_bonds_accepted": 1, "angle_from_the_leaving_atom": 101}, {"atoms": "Al6–O9", "group": "OH", "length_ang": 1.739, "bond_order": 0.67, "charge": -0.98, "hydrogen_bonds_accepted": 0, "angle_from_the_leaving_atom": 113}]}, {"point": "saddle 1", "what": "Between the two ends of its descents, Al6–O13 forms.", "unstable_mode_per_cm": "75i", "that_mode_mostly_changes": ["Al6–O13"], "free_energy_at_25_C_kJ_per_mol": {"ωB97M-V": -6.2, "PBE0-D3(BJ)": 4.7, "r²SCAN-D4": -11.9, "LC-ωPBE-D3(BJ)": -0.3, "ωB97M-V in C-PCM": -10.7}, "energy_without_thermal_terms_by_ωB97M-V_kJ_per_mol": -96.1, "centre": "Al6", "centre's_charge": 1.49, "centre's_neighbours": [{"atoms": "Al6–O5", "group": "OH(Al), which leaves", "length_ang": 1.812, "bond_order": 0.45, "charge": -0.91, "hydrogen_bonds_accepted": 0}, {"atoms": "Al6–O7", "group": "OH", "length_ang": 1.782, "bond_order": 0.54, "charge": -0.94, "hydrogen_bonds_accepted": 1, "angle_from_the_leaving_atom": 108}, {"atoms": "Al6–O8", "group": "OH", "length_ang": 1.803, "bond_order": 0.51, "charge": -0.92, "hydrogen_bonds_accepted": 1, "angle_from_the_leaving_atom": 95}, {"atoms": "Al6–O9", "group": "OH", "length_ang": 1.75, "bond_order": 0.65, "charge": -0.98, "hydrogen_bonds_accepted": 0, "angle_from_the_leaving_atom": 120}, {"atoms": "Al6–O13", "group": "O(C)", "length_ang": 2.55, "bond_order": 0.18, "charge": -0.63, "hydrogen_bonds_accepted": 0, "angle_from_the_leaving_atom": 80}]}, {"point": "intermediate 1", "what": "an intermediate with the bond whole, and a new group other than water on the metal", "molecules": "Al₂C₂H₁₄O₁₀ + 2 H₂O", "free_energy_at_25_C_kJ_per_mol": {"ωB97M-V": -45.6, "PBE0-D3(BJ)": -39.2, "r²SCAN-D4": -51.8, "LC-ωPBE-D3(BJ)": -41.2, "ωB97M-V in C-PCM": -55.4}, "energy_without_thermal_terms_by_ωB97M-V_kJ_per_mol": -128.1, "centre": "Al6", "centre's_charge": 1.45, "centre's_neighbours": [{"atoms": "Al6–O5", "group": "OH(Al), which leaves", "length_ang": 1.887, "bond_order": 0.39, "charge": -0.92, "hydrogen_bonds_accepted": 0}, {"atoms": "Al6–O7", "group": "OH", "length_ang": 1.799, "bond_order": 0.57, "charge": -1.01, "hydrogen_bonds_accepted": 0, "angle_from_the_leaving_atom": 180}, {"atoms": "Al6–O8", "group": "OH₂", "length_ang": 1.964, "bond_order": 0.34, "charge": -0.72, "hydrogen_bonds_accepted": 0, "angle_from_the_leaving_atom": 87}, {"atoms": "Al6–O9", "group": "OH₂", "length_ang": 1.985, "bond_order": 0.33, "charge": -0.72, "hydrogen_bonds_accepted": 0, "angle_from_the_leaving_atom": 87}, {"atoms": "Al6–O13", "group": "O(C)", "length_ang": 1.915, "bond_order": 0.41, "charge": -0.65, "hydrogen_bonds_accepted": 0, "angle_from_the_leaving_atom": 91}, {"atoms": "Al6–O14", "group": "OH₂", "length_ang": 1.976, "bond_order": 0.34, "charge": -0.72, "hydrogen_bonds_accepted": 0, "angle_from_the_leaving_atom": 89}]}, {"point": "saddle 2", "what": "Between the two ends of its descents, Al6–O5 breaks.", "unstable_mode_per_cm": "104i", "that_mode_mostly_changes": ["O5–Al6"], "free_energy_at_25_C_kJ_per_mol": {"ωB97M-V": 9.4, "PBE0-D3(BJ)": 13.2, "r²SCAN-D4": 1.6, "LC-ωPBE-D3(BJ)": 14.1, "ωB97M-V in C-PCM": 2.5}, "energy_without_thermal_terms_by_ωB97M-V_kJ_per_mol": -73.9, "centre": "Al6", "centre's_charge": 1.48, "centre's_neighbours": [{"atoms": "Al6–O5", "group": "OH(Al), which leaves", "length_ang": 2.819, "bond_order": 0.1, "charge": -0.9, "hydrogen_bonds_accepted": 1}, {"atoms": "Al6–O7", "group": "OH₂", "length_ang": 1.89, "bond_order": 0.41, "charge": -0.74, "hydrogen_bonds_accepted": 0, "angle_from_the_leaving_atom": 76}, {"atoms": "Al6–O8", "group": "OH", "length_ang": 1.767, "bond_order": 0.62, "charge": -0.99, "hydrogen_bonds_accepted": 0, "angle_from_the_leaving_atom": 76}, {"atoms": "Al6–O9", "group": "OH₂", "length_ang": 1.926, "bond_order": 0.37, "charge": -0.73, "hydrogen_bonds_accepted": 0, "angle_from_the_leaving_atom": 85}, {"atoms": "Al6–O13", "group": "O(C)", "length_ang": 1.832, "bond_order": 0.46, "charge": -0.68, "hydrogen_bonds_accepted": 0, "angle_from_the_leaving_atom": 173}, {"atoms": "Al6–O16", "group": "OH₂", "length_ang": 1.942, "bond_order": 0.37, "charge": -0.72, "hydrogen_bonds_accepted": 0, "angle_from_the_leaving_atom": 89}]}, {"point": "the products' complex", "molecules": "AlC₂H₁₂O₇⁺ + AlH₄O₄⁻ + H₂O", "free_energy_at_25_C_kJ_per_mol": {"ωB97M-V": -26.4, "PBE0-D3(BJ)": -22.4, "r²SCAN-D4": -36.5, "LC-ωPBE-D3(BJ)": -23.9, "ωB97M-V in C-PCM": -36.2}, "energy_without_thermal_terms_by_ωB97M-V_kJ_per_mol": -109.3, "centre": "Al6", "centre's_charge": 1.45, "centre's_neighbours": [{"atoms": "Al6–O5", "group": "OH(Al), which leaves", "length_ang": 4.009, "bond_order": 0, "charge": -0.94, "hydrogen_bonds_accepted": 1}, {"atoms": "Al6–O7", "group": "OH₂", "length_ang": 1.982, "bond_order": 0.33, "charge": -0.71, "hydrogen_bonds_accepted": 0}, {"atoms": "Al6–O8", "group": "OH", "length_ang": 1.821, "bond_order": 0.51, "charge": -0.95, "hydrogen_bonds_accepted": 1}, {"atoms": "Al6–O9", "group": "OH₂", "length_ang": 1.948, "bond_order": 0.36, "charge": -0.73, "hydrogen_bonds_accepted": 0}, {"atoms": "Al6–O13", "group": "O(C)", "length_ang": 1.905, "bond_order": 0.41, "charge": -0.66, "hydrogen_bonds_accepted": 0}, {"atoms": "Al6–O15", "group": "OH₂", "length_ang": 1.911, "bond_order": 0.38, "charge": -0.75, "hydrogen_bonds_accepted": 0}, {"atoms": "Al6–O16", "group": "OH₂", "length_ang": 1.934, "bond_order": 0.37, "charge": -0.72, "hydrogen_bonds_accepted": 0}]}], "barrier": {"at_25_C_kJ_per_mol": {"ωB97M-V": 55.0, "PBE0-D3(BJ)": 52.4, "r²SCAN-D4": 53.4, "LC-ωPBE-D3(BJ)": 55.4, "ωB97M-V in C-PCM": 57.9}, "range_over_the_methods_kJ_per_mol": 5.5, "that_range_as_percent_of_ωB97M-V's_barrier": 10, "by_ωB97M-V_it_runs": "from intermediate 1 to saddle 2", "its_parts_by_ωB97M-V_kJ_per_mol": {"energy_in_a_vacuum": 57.2, "the_continuum": -3.1, "zero_point_energy": -1.9, "thermal_enthalpy": -2.3, "minus_T_times_entropy": 5.0}, "the_same_rise_by_the_structures'_B3LYP-D4_kJ_per_mol": 53.1}, "rates": [{"celsius": 25, "barrier_by_ωB97M-V_kJ_per_mol": 55.0, "log10_of_the_rate_per_second_with_1_mol_per_L_of_etchant": {"ωB97M-V": 3.1, "PBE0-D3(BJ)": 3.6, "r²SCAN-D4": 3.4, "LC-ωPBE-D3(BJ)": 3.1, "ωB97M-V in C-PCM": 2.7}}, {"celsius": 80, "barrier_by_ωB97M-V_kJ_per_mol": 56.1, "log10_of_the_rate_per_second_with_1_mol_per_L_of_etchant": {"ωB97M-V": 4.6, "PBE0-D3(BJ)": 5.0, "r²SCAN-D4": 4.8, "LC-ωPBE-D3(BJ)": 4.5, "ωB97M-V in C-PCM": 4.1}}], "net_reaction": {"about": "That bond's reaction with the neutral reagent, between separate molecules in the continuum with no explicit water, each at 1 mol/L but for water, which is pure. The form of [OH][Al]([OH])(<-[OH2])[O][Al]([OH])([OH])<-[OH2] that is used has OH(Al) and OH(Al)(Al) in place of the named form's O(Al)(Al) and OH₂(Al), since none was found that is clearly lower by ωB97M-V. Against eight measured equilibria, ωB97M-V's net reactions are 28 kJ/mol (109%) too favourable for the four in which HF replaces a borate's OH, and 6 (47%) off on average for the rest.", "smiles": "CC(=O)O + [OH][Al]([OH])(<-[OH2])[O][Al]([OH])([OH])<-[OH2] >> CC(=O)[O][Al]([OH])([OH])<-[OH2] + [OH][Al]([OH])([OH])<-[OH2]", "free_energy_at_25_C_kJ_per_mol": {"ωB97M-V": 26.6, "PBE0-D3(BJ)": 30.1, "r²SCAN-D4": 30.0, "LC-ωPBE-D3(BJ)": 30.0, "CCSD(T)": 27.0, "ωB97M-V in C-PCM": 32.4}, "energy_without_thermal_terms_by_ωB97M-V_kJ_per_mol": 32.9}, "starts_in_the_search": 9650, "series": ["M(OH)₂(H₂O)–OM(OH)₂(H₂O), in which what changes is the element M", "Al(OH)₂(H₂O)–OAl(OH)₂(H₂O) with each etchant"], "structures_ang": {"the separate cluster": ["O 0.049 1.513 2.774", "Al 0.644 0.962 1.247", "O 1.900 2.035 0.735", "O 1.195 -0.788 1.272", "O -0.693 0.722 0.037", "Al -0.977 -0.508 -1.306", "O -2.682 -0.808 -1.462", "O -0.432 0.077 -2.851", "O -0.001 -1.826 -0.615", "H -0.659 1.019 3.208", "H 2.317 1.891 -0.125", "H 0.782 -1.362 0.474", "H 2.133 -1.009 1.392", "H -3.151 -1.209 -0.719", "H 0.498 0.324 -2.942", "H -1.387 1.401 0.088", "H 0.463 -2.435 -1.207"], "the reactants' complex": ["O -0.991 -0.490 1.629", "Al 0.738 -0.758 0.711", "O 1.103 -2.297 1.583", "O 1.606 0.316 2.124", "O 0.374 0.867 -0.181", "Al 1.454 2.268 -0.514", "O 2.746 1.458 -1.411", "O 1.935 2.703 1.133", "O 0.686 3.510 -1.458", "O -2.368 -0.697 -1.636", "C -2.856 0.346 -1.122", "C -4.110 0.950 -1.716", "O -2.339 0.941 -0.117", "O 2.416 -0.864 -0.298", "O -0.154 -1.695 -0.724", "O -0.261 -4.197 0.367", "H -1.639 0.005 1.041", "H 1.099 -2.264 2.548", "H 2.397 -0.069 2.530", "H 1.826 1.273 1.877", "H 3.624 1.860 -1.452", "H 2.731 3.231 1.282", "H 0.082 4.118 -1.011", "H -1.431 -1.307 1.914", "H -0.598 1.021 -0.284", "H -4.872 1.065 -0.929", "H -3.876 1.960 -2.090", "H -4.508 0.339 -2.536", "H 3.186 -1.173 0.204", "H 2.690 -0.017 -0.783", "H -0.316 -2.650 -0.531", "H -1.025 -1.296 -1.065", "H 0.314 -3.618 0.948", "H 0.341 -4.841 -0.035"], "saddle 1": ["O 0.459 -1.612 1.291", "Al 0.859 -1.547 -0.664", "O 1.808 -3.064 -0.649", "O 2.451 -0.458 -0.198", "O -0.147 0.043 -0.773", "Al 0.361 1.688 -1.340", "O 1.929 2.076 -0.588", "O 0.875 1.132 -2.976", "O -0.849 2.904 -1.683", "O -1.368 0.319 1.586", "C -1.098 1.556 1.812", "C -1.600 2.142 3.112", "O -0.446 2.265 1.010", "O 1.174 -1.346 -2.561", "O -0.837 -2.485 -0.970", "O -2.979 -1.397 0.151", "H 1.236 -1.540 1.869", "H 1.847 -3.542 0.189", "H 2.384 0.546 -0.312", "H 3.294 -0.746 -0.582", "H 1.871 2.509 0.276", "H 1.559 1.632 -3.439", "H -1.259 3.288 -0.896", "H -0.183 -0.915 1.594", "H -0.719 0.138 0.031", "H -1.171 1.575 3.954", "H -1.336 3.203 3.209", "H -2.694 2.025 3.167", "H 1.995 -1.731 -2.904", "H 1.129 -0.360 -2.865", "H -0.815 -3.435 -0.773", "H -1.674 -2.116 -0.553", "H -2.574 -0.744 0.764", "H -3.485 -2.003 0.715"], "intermediate 1": ["O 3.048 -1.189 0.681", "Al 1.995 -0.977 -0.712", "O 1.424 -2.522 -1.363", "O 2.560 0.121 -1.959", "O 0.531 -0.179 -0.075", "Al -1.333 -0.461 0.019", "O -3.110 -0.728 0.099", "O -1.033 -1.132 1.841", "O -1.419 0.204 -1.849", "O 0.340 2.382 0.438", "C -0.869 2.359 0.780", "C -1.538 3.597 1.318", "O -1.603 1.311 0.693", "O -1.045 -2.286 -0.680", "O 1.362 -1.878 2.669", "O 0.555 1.870 -2.470", "H 3.872 -1.687 0.589", "H 1.838 -3.331 -1.029", "H 3.314 -0.100 -2.520", "H 0.548 2.340 -1.616", "H -3.419 -1.626 -0.073", "H -1.671 -1.776 2.183", "H -2.269 0.584 -2.117", "H 1.605 -1.393 3.472", "H -0.699 0.845 -2.139", "H -2.379 3.867 0.660", "H -1.959 3.382 2.313", "H -0.835 4.437 1.384", "H -1.642 -2.545 -1.399", "H -0.100 -2.496 -0.992", "H 0.657 0.795 0.110", "H 2.051 -1.633 1.991", "H -0.116 -1.419 2.142", "H 1.337 1.262 -2.390"], "saddle 2": ["O -1.560 -0.484 -3.193", "Al -1.555 -1.841 -2.040", "O -2.600 -3.127 -2.590", "O 0.178 -2.222 -1.943", "O -1.911 -1.202 -0.419", "Al -0.214 1.017 -0.040", "O 0.961 -0.454 -0.208", "O -1.828 1.734 -0.074", "O -0.421 0.626 1.835", "O 1.871 1.821 2.279", "C 1.875 2.505 1.239", "C 2.868 3.617 1.032", "O 1.038 2.320 0.265", "O -1.132 -1.942 1.980", "O 1.603 -2.014 1.853", "O -0.049 1.193 -1.967", "H -2.414 -0.110 -3.452", "H -2.888 -3.788 -1.946", "H -2.676 -0.616 -0.329", "H 0.442 -3.119 -1.698", "H 1.254 -0.956 0.605", "H -2.134 2.052 -0.933", "H -0.669 -0.307 2.079", "H 0.438 0.878 2.272", "H -0.668 0.595 -2.529", "H 3.470 3.401 0.134", "H 3.526 3.731 1.902", "H 2.328 4.557 0.842", "H -1.501 -1.782 1.059", "H -1.857 -2.282 2.524", "H 1.981 -1.556 2.619", "H 0.655 -2.153 2.077", "H 0.845 1.073 -2.327", "H 0.744 -1.164 -0.904"], "the products' complex": ["O -1.763 -4.559 -1.785", "Al -1.302 -2.964 -1.235", "O 0.384 -2.631 -1.682", "O -2.129 -1.603 -2.022", "O -1.538 -2.707 0.508", "Al 0.049 0.943 0.036", "O -0.865 1.954 1.476", "O 0.174 2.455 -0.971", "O -1.705 0.579 -0.729", "O 2.342 -0.636 1.849", "C 2.581 0.541 1.493", "C 3.914 1.180 1.791", "O 1.734 1.275 0.862", "O -1.602 4.098 0.082", "O -0.153 -0.593 1.155", "O 0.875 -0.144 -1.333", "H -2.575 -4.947 -1.434", "H 1.073 -3.178 -1.282", "H -1.321 -3.438 1.102", "H -3.077 -1.692 -2.192", "H -1.482 1.480 2.055", "H 1.041 2.880 -0.931", "H -1.880 -0.281 -1.257", "H -2.465 0.700 -0.140", "H 0.701 -1.147 -1.462", "H 4.549 0.520 2.395", "H 3.756 2.135 2.315", "H 4.420 1.411 0.840", "H -0.946 3.582 -0.478", "H -2.452 4.019 -0.377", "H 0.748 -0.859 1.498", "H -0.689 -1.417 0.914", "H 0.917 0.262 -2.211", "H -1.314 2.783 1.152"]}, "run_times": ["search by a learned potential (OrbMol-v2) plus a model of solvation (34 atoms): 917 s on 32 vCPUs (AMD EPYC).", "convergence of saddles, with the descents to their ends, by B3LYP-D4 in C-PCM water, in PySCF, 4 runs (34 atoms): 522 to 1,718 s each on 16 vCPUs (AMD EPYC, Intel Xeon).", "relaxation of the lowest candidates by B3LYP-D4 in C-PCM water, in PySCF, 6 runs (34 atoms): 387 to 830 s each on 16 vCPUs (AMD EPYC, Intel Xeon).", "search by a learned potential (OrbMol-v2) plus a model of solvation, 8 runs (15 to 34 atoms): 77 to 1,425 s each on 16 vCPUs (AMD EPYC, Intel Xeon).", "vibrations by B3LYP-D4 in C-PCM water, in PySCF, 6 runs (34 atoms): 1,024 to 1,809 s each on 32 vCPUs (AMD EPYC).", "def2-TZVPD single points in PySCF, in four functionals in SMD water, and in ωB97M-V also in C-PCM and a vacuum, 10 runs (34 atoms): 994 to 1,939 s each on 8 vCPUs (AMD EPYC, Intel Xeon).", "relaxation of the lowest candidates by B3LYP-D4 in C-PCM water, in PySCF, 2 runs (17 atoms): 181 to 202 s each on 8 vCPUs (AMD EPYC, Intel Xeon).", "vibrations by B3LYP-D4 in C-PCM water, in PySCF, 4 runs (15 to 17 atoms): 131 to 370 s each on 16 vCPUs (AMD EPYC).", "def2-TZVPD single points in PySCF, in four functionals in SMD water, and in ωB97M-V also in C-PCM and a vacuum, 6 runs (8 to 17 atoms): 44 to 396 s each on 4 vCPUs (AMD EPYC).", "relaxation of the lowest candidates by B3LYP-D4 in C-PCM water, in PySCF, 4 runs (8 to 17 atoms): 30 to 272 s each on 4 vCPUs (AMD EPYC).", "search by a learned potential (OrbMol-v2) plus a model of solvation, 2 runs (8 to 10 atoms): 22 to 229 s each on 4 vCPUs (AMD EPYC).", "vibrations by B3LYP-D4 in C-PCM water, in PySCF, 2 runs (8 to 10 atoms): 50 to 184 s each on 4 vCPUs (AMD EPYC)."]}